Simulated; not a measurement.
{"formula": "MoO2", "space_group": "P2_1/c", "property": "relaxed structure and ground state", "method": {"name": "r²SCANh", "program": "dft", "in_general": "The crystal is relaxed with density functional theory in a plane-wave PAW code, using r²SCANh, a hybrid of r²SCAN with a tenth of exact exchange, with spin. DFT starts from a learned potential's guess (PET-MAD or PET-OMat) where that lies near the starting structure, and from the starting structure too where the guess goes far. A few collinear magnetic orders are tried wherever a moment survives, and the relaxation keeps the starting symmetry unless such an order lowers it. All this is at 0 K, for perfectly ordered crystals, without zero-point energy, spin–orbit coupling, a Hubbard U or long-range dispersion forces. Here r²SCAN relaxes each crystal first and searches its magnetic orders. r²SCANh then relaxes it again on a coarser k-mesh, and its energy is corrected to the usual mesh by the change that r²SCAN shows between the two. That leaves an error of about 2 meV per atom in an insulator, and up to 20 in a metal. Where both functionals give a crystal no moments and a gap of over 0.15 eV, and r²SCAN shows that the coarser mesh displaces its structure, that is corrected in the same way."}, "notes": ["r²SCANh began from r²SCAN's result, and ran on a coarser k-mesh. Its energy is corrected to the usual mesh by the change that r²SCAN shows between the two, which in a metal leaves it uncertain by 5 to 20 meV per atom."], "structure": {"cell": {"a": 5.534, "b": 4.857, "c": 5.623, "beta": 119.77}, "sites": [["Mo", "4e", 0.2311, 0.0096, 0.2136], ["O", "4e", 0.1104, 0.7168, 0.3767], ["O", "4e", 0.3902, 0.198, 0.5908]], "relaxed_in": "r²SCANh", "starting_structure": "a calculated one from the Materials Project", "before_relaxation": {"space_group": "P2_1/c", "cell": {"a": 5.541, "b": 4.869, "c": 5.641, "beta": 120.18}, "sites": [["Mo", "4e", 0.2299, 0.0078, 0.2132], ["O", "4e", 0.1118, 0.719, 0.3777], ["O", "4e", 0.3906, 0.1979, 0.5917]]}}, "values": {"volume_Å3_per_atom": 10.93, "density_g_per_cm3": 6.48, "formation_energy_eV_per_atom": -2.076, "band_gap_eV": 0.0, "magnetic_order": "antiferromagnetic", "net_spin_moment_μB_per_formula_unit": 0.0, "largest_atomic_spin_moment_μB": 0.48}, "notes_on_the_results": {"notes": ["Relaxed MoO₂: space group P2_1/c, 12 atoms in the primitive cell, 10.93 Å³ per atom, 6.48 g/cm³", "Neighbours: Mo has 6 O at 1.97 to 2.08 Å and 1 Mo at 2.49 Å [MoO₆ octahedron, angles 82 to 102°]. O1 has 3 Mo (1 at 1.97, 1 at 1.98 and 1 at 2.00 Å). O2 has 3 Mo (1 at 1.97, 1 at 2.06 and 1 at 2.08 Å).", "Formation energy: −2.076 eV per atom, from bcc Mo (space group Im-3m) and O₂ molecules.", "Magnetism: antiferromagnetic, with no net moment. Spins are opposed in all of the Mo–Mo pairs at 2.49 Å and in none at 3.12 Å. The spins form (100) layers 2.2 to 2.6 Å apart, two up and two down. The pairs that O bridges at over 140° are Mo–O–Mo at 3.78 Å (144°), all parallel. The moments within atomic spheres, whose radii are about 0.4 of each atom's shortest bond and so grow with it, are Mo ±0.48 μB. r²SCAN's lowest order has no gap, and this order is the lowest with opposed spins that a search in r²SCAN with a U found.", "r²SCAN had relaxed the crystal to 10.95 Å³ per atom.", "Band gap (r²SCANh): none, so it is a metal. The run keeps the crystal's symmetry, so it would miss a gap that needs orbitals or charges to order."]}, "run_times": {"this_calculation": ["r²SCAN single point, 8 runs (12 atoms): from 5 s (126 k-points, light settings) to 34 s (126 k-points, spin-polarised, light settings) on 4 vCPUs, summing to 1.9 min.", "r²SCAN single point, 9 runs: from 5 s (12 atoms, 672 k-points) to 28 s (24 atoms, 336 k-points, spin-polarised) on 16 vCPUs, summing to 1.9 min.", "r²SCAN relaxation (12 atoms, 288 k-points, 6 steps): 18 s on 16 vCPUs (Intel Xeon).", "r²SCAN+U single point, 14 runs: from 10 s (12 atoms, 126 k-points, light settings) to 33 s (12 atoms, 64 k-points, spin-polarised) on 4 vCPUs (Intel Xeon), summing to 5.3 min.", "r²SCAN+U single point, 14 runs (spin-polarised): from 6 s (24 atoms, 72 k-points, light settings) to 42 s (24 atoms, 80 k-points, light settings) on 16 vCPUs, summing to 3.8 min.", "r²SCAN+U search for the lowest filling of the orbitals, 2 runs (spin-polarised, light settings): 33 s (24 atoms, 12 k-points) and 5.0 min (12 atoms, 3×3×3 k-mesh) on 4 vCPUs (Intel Xeon).", "r²SCANh single point, 8 runs: from 36 s (12 atoms, 96 k-points) to 18 min (24 atoms, 48 k-points, spin-polarised) on 16 vCPUs (AMD EPYC), summing to 53 min.", "PBEsol+U single point, 8 runs (spin-polarised): from 5 s (12 atoms, 3×3×3 k-mesh) to 23 s (24 atoms, 12 k-points) on 4 vCPUs, summing to 85 s.", "PBEsol+U search for the lowest filling of the orbitals, 2 runs (spin-polarised, light settings): 86 s (12 atoms, 3×3×3 k-mesh) and 99 s (24 atoms, 12 k-points) on 4 vCPUs.", "r²SCANh relaxation, 2 runs (6 steps): 2.6 min (12 atoms, 96 k-points) and 28 min (24 atoms, 48 k-points, spin-polarised) on 16 vCPUs (AMD EPYC).", "Together these used 25 vCPU-hours."]}}